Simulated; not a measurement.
{"formula": "Fe6Al2B", "space_group": "Fm-3m", "property": "magnetocrystalline anisotropy and orbital moments", "method": {"name": "r²SCAN with spin–orbit coupling, by second variation with a local stand-in for r²SCAN's exchange–correlation kernel in the spins' response", "program": "dft", "known_error": "We haven't tested its orbital moments against measurements."}, "notes": ["Orbital moments are means over a site's atoms, within atomic spheres, in second variation, and positive where parallel to the atom's spin.", "The finest k-mesh has 343 points, with 69 empty bands and a smearing of 0.1 eV.", "The remaining notes are on the crystal's structure and ground state.", "r²SCAN puts the magnetic metals Cr, Fe and Co too low in energy beside many of their compounds, so one that has been made can seem unstable, most of all where that element is among its competing phases.", "r²SCAN can give a metal moments that are too large, or that the real one lacks, and can choose the wrong order."], "values": {"anisotropy_constant_MJ_per_m3": null, "spin_magnetisation_T": 1.59, "orbital_moments_μB": {"spins along a": {"Fe": 0.052}}}, "structure": {"cell": {"a": 7.506}, "sites": [["Fe", "24e", 0.2645, 0, 0], ["Al", "8c", 0.25, 0.25, 0.25], ["B", "4a", 0, 0, 0]], "relaxed_in": "r²SCAN", "starting_structure": "a calculated one from the Alexandria database"}, "ground_state": {"method": "r²SCAN", "program": "dft", "energy_above_hull_meV_per_atom": 151, "magnetic_order": "ferromagnetic"}, "notes_on_the_results": {"notes": ["Spin–orbit coupling is added to the collinear state by second variation. In r²SCAN the spin moments within atomic spheres are Fe 2.43, Al −0.14, B −0.23 μB.", "The crystal and its order are cubic, so to second order in the coupling no direction is favoured. The fourth-order constant that is left isn't calculated. In a metal it is usually some hundredths of a MJ/m³, but can be much more where an atom has a large orbital moment."]}, "run_times": {"this_property": ["r²SCAN single point with force-theorem magnetic anisotropy (9 atoms, 7×7×7 k-mesh, spin-polarised): 23 s on 4 vCPUs (AMD EPYC)."]}}